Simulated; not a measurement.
{"formula": "YMg5Pd6", "space_group": "P2/m", "property": "optical response and colour of a metal", "method": {"name": "r²SCAN", "program": "dft", "known_error": "In our tests on 21 metals, its reflectance near 633 nm missed the measured one by 4 percentage points in the median, but by 19 to 28 in copper, TiN and AuAl₂, and in an earlier test by 38 in VN."}, "notes": ["The spectrum is that of independent particles, without local fields or spin–orbit coupling. The free electrons' damping isn't calculated, but taken as 0.1 eV. The transitions between bands are smeared by 0.1 eV, and their lifetimes, which would smooth peaks and dips, are left out.", "A reflectance is a flat surface's at normal incidence, and the colour is that of its mirror reflection in daylight. They and ε are means over polarisations. The film is free-standing and has that mean ε, and the sunlight is AM1.5G. The sphere is far smaller than the wavelength, and a value for a range is a mean over photon energy.", "The lowest plasmon is taken as the first energy at which ε₁ rises through zero with an ε₂ under 2, or under 5 if that zero is sharp. The strongest peak of energy loss can lie far higher. Over 8 eV ε₁ often grazes zero, so the plasmon can be many eV wide, and another zero could have counted. Its energy hasn't been tested against measurement."], "values": {"unscreened_plasma_energy_of_free_electrons_eV": 5.7, "least_unscreened_plasma_energy_over_polarisations_eV": 4.74, "polarisation_of_plasmon_and_onset": "in the direction in which the crystal conducts best", "lowest_plasmon_eV": 11.62, "interband_onset_eV": null, "reflectance_percent": {"450 nm": 49, "550 nm": 63, "633 nm": 68, "650 nm": 68}, "permittivity_at_633_nm": {"ε1": -10, "ε2": 11}, "interband_ε2": {"0.5 eV": 78, "0.75 eV": 40, "1 eV": 24, "1.25 eV": 15, "1.5 eV": 11, "2 eV": 10, "3 eV": 7.2, "5 eV": 4.2}, "plasmonic_quality_−ε1/ε2_at_633_nm": 0.91, "colour_CIELAB": {"L*": 83, "a*": -1, "b*": 12, "C*": 12}, "sunlight_absorbed_by_an_opaque_piece_percent": 28, "daylight_through_a_10_nm_film_percent": 38, "width_of_hyperbolic_range_eV": 0.0, "absorption_of_a_small_sphere_in_water_um2_per_um3": {"400 to 700 nm": 29, "700 to 1350 nm": 4.2}, "mean_interband_ε2_from_800_to_2500_nm": 29}, "structure": {"cell": {"a": 4.547, "b": 6.491, "c": 7.185, "beta": 108.17}, "sites": [["Y", "1a", 0, 0, 0], ["Mg", "1b", 0, 0.5, 0], ["Mg", "2m", 0.3279, 0, 0.6549], ["Mg", "2n", 0.3348, 0.5, 0.6692], ["Pd", "2j", 0.5, 0.2633, 0], ["Pd", "4o", 0.1693, 0.2597, 0.3391]], "relaxed_in": "r²SCAN", "starting_structure": "a calculated one from the Alexandria database"}, "ground_state": {"method": "r²SCAN", "program": "dft", "energy_above_hull_meV_per_atom": 24, "magnetic_order": "none"}, "notes_on_the_results": {"notes": ["The free electrons' plasma energy is 5.70 eV (6.2 perpendicular to the ab plane, 6.1 along a and 4.7 along b). The plasmon is given for light polarised in the direction in which the crystal conducts best. That polarisation's ε₁ first rises through zero at 7.24 eV, but with an ε₂ of 2.7 that is too damped to count as a plasmon. With such a loss a zero counts only if its width is under a fifth of its energy, and this one's width is 4.63 eV. The lowest zero that is sharp, or has little loss, is the plasmon at 11.62 eV.", "For light polarised in the direction in which the crystal conducts best, the ε₂ of the transitions between bands is already over 1 at 0.3 eV, the lowest energy that is looked at, so no onset is given. A clear window, in which it stays under 1 just above the plasmon, is looked for only where the plasmon lies under 5 eV.", "At 633 nm, depending on the polarisation, the reflectance runs from 65 to 69%, a contrast of 4 points.", "The absorption of a small sphere of it in water has no strong, clear peak between 0.5 and 5 eV, but rises to 101 μm² per μm³ by 5 eV. The sphere's plasmon needs ε₁ near −3.5 and a small ε₂.", "From 5.91 eV to 6.27 eV, ε₁ is negative for one polarisation and positive for another, and that is the widest of several such stretches. But to count as hyperbolic it has to be larger in size than ε₂ in both, and no such range is 0.05 eV wide. Within that stretch it comes nearest at 6.16 eV, where ε is −0.49 + 3.3i nearly perpendicular to the ab plane and 0.06 + 3.7i along b.", "The remaining notes are on the crystal's structure and ground state.", "The crystal's structure is within 0.1 Å of space group Cmmm."]}, "run_times": {"this_property": ["r²SCAN single point with independent-particle optics (12 atoms, 320 k-points, 160-point k-mesh for the optics, 182 bands, k·p interpolation between the k-points): 79 s on 16 vCPUs (AMD EPYC)."]}}